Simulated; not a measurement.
{"formula": "Fe2Pt", "space_group": "C2/m", "property": "electric field gradients and quadrupole couplings", "method": {"name": "r²SCAN", "program": "dft", "known_error": "These runs use the DFT code's usual PAW data, as the ground state did."}, "notes": ["The gradients are for atoms at rest. Vzz is the tensor's principal value of largest size. A site's number counts its element's sites in the structure's order.", "Spin–orbit coupling is left out, which can move the gradients at and beside Pt. In our tests it moved some heavy elements' by next to nothing, and Bi's in Bi₂Se₃ by over half.", "We haven't compared a gradient at Pt with measurement, so the known error doesn't cover it.", "The gradients are those of the magnetic state, whose order, uneven filling of the orbitals or slight distortion can give a site a gradient or an asymmetry that the structure's symmetry forbids. Where it makes a site's atoms differ, the largest is given.", "The remaining notes are on the crystal's structure and ground state.", "r²SCAN puts the magnetic metals Cr, Fe and Co too low in energy beside many of their compounds, so one that has been made can seem unstable, most of all where that element is among its competing phases.", "r²SCAN can give a metal moments that are too large, or that the real one lacks, and can choose the wrong order."], "caution": "Some of these results are doubtful; see the notes after them.", "values": {"sites": {"Fe1": {"Vzz_1e21_V_per_m2": 2.08, "asymmetry": 0.05}, "Fe2": {"Vzz_1e21_V_per_m2": 3.38, "asymmetry": 0.31}, "Fe3": {"Vzz_1e21_V_per_m2": -1.56, "asymmetry": 0.4}, "Pt": {"Vzz_1e21_V_per_m2": -3.8, "asymmetry": 0.64, "Vzz_axis": "at 44° to its shortest bond (to Fe)"}}}, "structure": {"cell": {"a": 8.542, "b": 3.619, "c": 5.457, "beta": 107.37}, "sites": [["Fe", "2a", 0, 0, 0], ["Fe", "2c", 0, 0, 0.5], ["Fe", "4i", 0.3349, 0, 0.1695], ["Pt", "4i", 0.3376, 0, 0.6781]], "relaxed_in": "r²SCAN", "starting_structure": "a calculated one from the Alexandria database"}, "ground_state": {"method": "r²SCAN", "program": "dft", "energy_above_hull_meV_per_atom": 43, "magnetic_order": "ferromagnetic"}, "notes_on_the_results": {"notes": ["By Löwdin's projections in the DFT code, Pt's d orbitals hold 9.08 electrons, and dxy + dx²−y² − (dxz + dyz)/2 − dz² is +0.02, with z along the axis of Vzz. These counts move charge from anions to cations, so they compare only between sites with like neighbours, and to about 0.03 electron. A positive imbalance makes Vzz more positive, but uneven p orbitals, which aren't counted, often outweigh it.", "The gradient at Pt is what is left of large parts that cancel.", "At Fe1, Fe2 and Fe3, a coarser mesh of k-points may change the gradient by up to a quarter, or by 0.04 × 10²¹ V/m² where it is small.", "The remaining notes are on the crystal's structure and ground state.", "The crystal's relaxation moved far from the starting structure.", "Another structure of this formula, one from Alexandria in space group I4_1/amd, lies 9 meV per atom below the crystal."]}, "run_times": {"this_property": ["r²SCAN single point with electric field gradients (6 atoms, 4,992 k-points, spin-polarised): 56 s on 16 vCPUs (AMD EPYC).", "r²SCAN single point with electric field gradients on a coarser k-mesh as a check (6 atoms, 2,304 k-points, spin-polarised): 1.8 min on 16 vCPUs (Intel Xeon).", "r²SCAN single point (6 atoms, 1,323 k-points, spin-polarised): 85 s on 16 vCPUs (Intel Xeon).", "Together these used 66 vCPU-minutes."]}}